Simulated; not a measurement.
{"formula": "PtSi3P2", "space_group": "P1", "property": "a calculation that gave no result", "of": {"calculation": "a switching path"}, "method": {"name": "a switching path, for the crystal as relaxed in r²SCAN", "program": "The DFT code for the ground state"}, "structure": {"cell": {"a": 4.868, "b": 5.502, "c": 8.104, "alpha": 91.51, "beta": 93.48, "gamma": 108.03}, "sites": [["Pt", "1a", 0, 0, 0], ["Pt", "1a", 0.1471, 0.283, 0.442], ["Si", "1a", 0.2045, 0.7375, 0.8379], ["Si", "1a", 0.3245, 0.0389, 0.2457], ["Si", "1a", 0.5012, 0.3092, 0.6743], ["Si", "1a", 0.7083, 0.6155, 0.1107], ["Si", "1a", 0.8134, 0.2471, 0.1961], ["Si", "1a", 0.8156, 0.8932, 0.5152], ["P", "1a", 0.339, 0.403, 0.9203], ["P", "1a", 0.4431, 0.682, 0.3273], ["P", "1a", 0.6423, 0.9778, 0.7593], ["P", "1a", 0.9427, 0.5554, 0.6046]], "relaxed_in": "r²SCAN", "starting_structure": "a calculated one from the Materials Project"}, "ground_state": {"method": "r²SCAN", "program": "dft", "energy_above_hull_meV_per_atom": 0, "magnetic_order": "none"}, "notes_on_the_results": {"notes": ["The polarisation would be the change from a reference, a non-polar structure halfway to the reversed crystal, and each one that DFT was given couldn't be relaxed, or changed too far as it relaxed. The search found only far references, which take a large shear, or a shift of over 1.2 Å for some atom or 0.56 Å as a root mean square. A real crystal may well not switch by so long a route. Of three far references that were found, DFT was given only the one that a learned potential, PET-OMat, chose after relaxing each itself. No value here is the potential's.", "The remaining notes are on the crystal's structure and ground state.", "At its size, the gap in r²SCAN is typically 20 to 40% too narrow, by our tests, and can be under half the real one."]}, "run_times": {"this_calculation": ["The learned potential PET-OMat, screening of polarisation-switching paths (12 atoms, 3 paths): 16 s on 4 vCPUs (Intel Xeon).", "r²SCAN relaxation, 3 runs (12 atoms): from 26 s (192 k-points, 10 steps) to 36 s (448 k-points, 7 steps) on 16 vCPUs (AMD EPYC), summing to 94 s.", "r²SCAN single point (12 atoms, 448 k-points): 16 s on 16 vCPUs (AMD EPYC).", "Together these used 30 vCPU-minutes."]}}